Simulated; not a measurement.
{"formula": "BaMo(AsO4)2", "space_group": "P-3", "property": "magnetic ground state among collinear orders", "method": {"name": "r²SCAN+U (U = 2.7 eV on Mo)", "program": "dft", "known_error": "On oxides and halides with a U in our tests, it told rightly whether a magnet has a net moment or is an antiferromagnet in 158 of 184, missed measured ordered moments by 0.3 μB on average, and gave an order to 10 of 11 that really have none. Its competing phases and elements may have used any of our builds. Put on one zero, their energies agreed within 0.13 meV per atom in nine of ten, but about one magnetic run in fifty ended in another state."}, "notes": ["The moments are spins alone, and a site's is that within a sphere whose radius is about 0.4 of its atom's shortest bond. That holds only a third to three quarters of a 4d or 5d ion's spin.", "The gap in r²SCAN+U may be too narrow, but a U on Mo or W can also open a gap in a crystal that is really a metal.", "The nearest spins form triangles, whose three spins can't all be opposed. So a non-collinear order, which this search leaves out, may be lower."], "caution": "Some of these results are doubtful; see the notes after them.", "values": {"magnetic_order": "antiferromagnetic", "kind_of_order_is_decided_in_this_method": true, "net_moment_μB_per_formula_unit": 0.0, "site_moments_μB": {"Mo": [1.15, -1.15]}, "list_of_orders": [{"order": "the ground state's order (spins opposed in 2/3 of the Mo–Mo pairs at 5.05 Å and all at 7.92 Å)", "energy_meV_per_magnetic_atom": -2.4}, {"order": "spins opposed in 2/3 of the Mo–Mo pairs at 5.05 Å and none at 7.92 Å", "energy_meV_per_magnetic_atom": -2.3}, {"order": "spins opposed in none of the Mo–Mo pairs at 5.05 Å and all at 7.92 Å", "energy_meV_per_magnetic_atom": 0.0}, {"order": "parallel spins", "energy_meV_per_magnetic_atom": 0}]}, "structure": {"cell": {"a": 5.048, "c": 7.921}, "sites": [["Ba", "1a", 0, 0, 0], ["Mo", "1b", 0, 0, 0.5], ["As", "2d", "1/3", "2/3", 0.2746], ["O", "2d", "1/3", "2/3", 0.0649], ["O", "6g", 0.034, 0.3289, 0.3407]], "relaxed_in": "r²SCAN+U (U = 2.7 eV on Mo)", "starting_structure": "a calculated one from the Alexandria database"}, "ground_state": {"method": "r²SCAN+U", "program": "dft", "energy_above_hull_meV_per_atom": 16}, "notes_on_the_results": {"notes": ["By their coarse meshes of k-points, the list's energies can be several meV off.", "Spins are opposed in 2/3 of the Mo–Mo pairs at 5.05 Å. The spins form alternating (011) layers, 3.8 Å apart.", "This is the lowest state found from five collinear starts. The list's distances and energies, per Mo, are from rougher runs with fewer k-points, on the structure relaxed from parallel spins. With the full k-points, and relaxed only where that promised a gain, this state lies 2.4 meV per Mo below parallel spins. Relaxing this order promised next to no gain, so its structure is the one to which the parallel start relaxed. The list leaves out the state without moments, which lies at +1824.", "The electrons with a U may settle in several states, and this is the lowest that a search found in this cell."]}}